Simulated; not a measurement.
{"formula": "Ba3Zn2Sn7", "space_group": "Cmmm", "property": "Mössbauer parameters", "of": {"nucleus": "119Sn"}, "method": {"name": "r²SCAN", "program": "dft", "known_error": "In our tests its isomer shifts missed 27 measured ones by 0.12 mm/s on average, and its splittings were typically a quarter off, and too large for tin(II)."}, "notes": ["The parameters are for atoms at rest. Velocities are for the γ ray of 23.87 keV. The splitting has the sign of eQVzz, for the excited level's tabulated quadrupole moment Q of −132 mb (Stone, IAEA, INDC(NDS)-0833, 2021). A site's number counts its element's sites in the structure's order.", "The isomer shift is against CaSnO₃ or SnO₂, from the density at the nucleus by a straight line that is fitted to the measured shifts of 27 sites. How well it ranks similar crystals hasn't been tested.", "Spin–orbit coupling is left out, which can move the gradients at and beside Sn. In our tests it moved some heavy elements' by next to nothing, and Bi's in Bi₂Se₃ by over half.", "Where the asymmetry is near 1, the signs and Vzz's axis say little.", "The remaining notes are on the crystal's structure and ground state.", "r²SCAN puts grey tin, the reference for Sn, about 0.1 eV per atom too far below white tin, the metal (against the real difference in Mehl et al., arXiv:2010.07168). So a metal's formation energy can be about 0.1 eV too high for each Sn atom, as our fit to measured intermetallics also finds, with a wide scatter. That changes its energy above the hull only where elemental Sn is a competing phase."], "values": {"sites": {"Sn1": {"isomer_shift_mm_per_s": 2.93, "quadrupole_splitting_mm_per_s": -1.37, "Vzz_1e21_V_per_m2": 16.6, "asymmetry": 0.06, "Vzz_axis": "along b"}, "Sn2": {"isomer_shift_mm_per_s": 2.01, "quadrupole_splitting_mm_per_s": 1.37, "Vzz_1e21_V_per_m2": -15.2, "asymmetry": 0.74, "Vzz_axis": "along c"}, "Sn3": {"isomer_shift_mm_per_s": 2.4, "quadrupole_splitting_mm_per_s": 1.49, "Vzz_1e21_V_per_m2": 15.7, "asymmetry": 0.97}, "Sn4": {"isomer_shift_mm_per_s": 2.47, "quadrupole_splitting_mm_per_s": 1.54, "Vzz_1e21_V_per_m2": -18.2, "asymmetry": 0.35, "Vzz_axis": "along b"}}, "mean_isomer_shift_mm_per_s": 2.38}, "structure": {"cell": {"a": 4.822, "b": 29.668, "c": 4.997}, "sites": [["Ba", "2a", 0, 0, 0], ["Ba", "4j", 0, 0.3183, 0.5], ["Zn", "4i", 0, 0.133, 0], ["Sn", "2c", 0.5, 0, 0.5], ["Sn", "4i", 0, 0.2233, 0], ["Sn", "4i", 0, 0.4135, 0], ["Sn", "4j", 0, 0.0854, 0.5]], "relaxed_in": "r²SCAN", "starting_structure": "a calculated one from the Alexandria database"}, "ground_state": {"method": "r²SCAN", "program": "dft", "energy_above_hull_meV_per_atom": 95, "magnetic_order": "none"}, "notes_on_the_results": {"notes": ["At Sn3 the asymmetry is so near 1 that the quadrupole splitting and Vzz have no sign.", "By Löwdin's projections, Sn1's valence shell holds 1.60 s and 2.22 p electrons, of which the p orbital along the axis of Vzz holds 0.62 electrons, and the two across it 0.80 each on average; Sn3's valence shell holds 1.57 s and 2.82 p electrons, of which the p orbital along the axis of Vzz holds 1.07 electrons, and the two across it 0.87 each on average; Sn4's valence shell holds 1.58 s and 2.74 p electrons, of which the p orbital along the axis of Vzz holds 1.06 electrons, and the two across it 0.84 each on average. These counts move charge from anions to cations, so they compare only between sites with like neighbours, and to about 0.03 electron. In our tests such counts followed large changes of a gradient, but not always those of about 10%. In a few test crystals an s electron was worth about +3.6 mm/s of shift, and a p electron −0.4."]}, "run_times": {"this_property": ["r²SCAN single point with electric field gradients, 2 runs (12 atoms): 11 s (240 k-points) and 35 s (640 k-points) on 16 vCPUs (Intel Xeon).", "r²SCAN single point (12 atoms, 240 k-points): 20 s on 16 vCPUs (Intel Xeon).", "Together these used 18 vCPU-minutes."]}}